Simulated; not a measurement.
{"formula": "Rb3Sr2SbO6", "space_group": "C2/m", "property": "Mössbauer parameters", "of": {"nucleus": "121Sb"}, "method": {"name": "r²SCAN", "program": "dft", "known_error": "In our tests its isomer shifts missed 16 measured ones by 0.5 mm/s on average, and its quadrupole couplings missed 83 measured ones of various elements, three of them Sb's, by 10% in the median."}, "notes": ["The parameters are for atoms at rest. Velocities are for the γ ray of 37.13 keV. The coupling is eQVzz, for the ground level's tabulated quadrupole moment Q of −543 mb (Stone, IAEA, INDC(NDS)-0833, 2021).", "The isomer shift is against InSb, from the density at the nucleus by a straight line that is fitted to the measured shifts of 16 sites. In our tests that line put InSb itself at +0.47 mm/s, and not at zero. How well it ranks similar crystals hasn't been tested.", "Spin–orbit coupling is left out, which can move the gradients at and beside Sb. In our tests it moved some heavy elements' by next to nothing, and Bi's in Bi₂Se₃ by over half.", "The remaining notes are on the crystal's structure and ground state.", "The gap in r²SCAN is typically 20 to 30% too narrow, by our tests."], "structure": {"cell": {"a": 6.176, "b": 10.679, "c": 6.75, "beta": 107.72}, "sites": [["Rb", "2a", 0, 0, 0], ["Rb", "4g", 0, 0.3315, 0], ["Sr", "4h", 0, 0.1666, 0.5], ["Sb", "2d", 0, 0.5, 0.5], ["O", "4i", 0.2855, 0, 0.6803], ["O", "8j", 0.1972, 0.3624, 0.6777]], "relaxed_in": "r²SCAN", "starting_structure": "a calculated one from the Alexandria database"}, "values": {"sites": {"Sb": {"isomer_shift_mm_per_s": 7.26, "quadrupole_coupling_mm_per_s": -0.65, "Vzz_1e21_V_per_m2": 1.49, "asymmetry": 0.35, "Vzz_axis": "at 63° to its shortest bond (to O)"}}}, "ground_state": {"method": "r²SCAN", "program": "dft", "energy_above_hull_meV_per_atom": 0, "magnetic_order": "none"}, "notes_on_the_results": {"notes": ["By Löwdin's projections, Sb's valence shell holds 1.01 s and 1.81 p electrons, of which the p orbital along the axis of Vzz holds 0.62 electrons, and the two across it 0.60 each on average. These counts move charge from anions to cations, so they compare only between sites with like neighbours, and to about 0.03 electron. In our tests an imbalance of under 0.2 electron followed the gradient poorly. In a few test crystals an s electron was worth about −19 mm/s of shift, and a p electron +1."]}, "run_times": {"this_property": ["r²SCAN single point with electric field gradients (12 atoms, 180 k-points): 21 s on 4 vCPUs (Intel Xeon).", "r²SCAN single point (12 atoms, 180 k-points): 33 s on 4 vCPUs (Intel Xeon).", "Together these used 3.6 vCPU-minutes."]}}